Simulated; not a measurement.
{"formula": "Ca15NiIr4O24", "space_group": "P2", "property": "Mössbauer parameters", "of": {"nucleus": "193Ir"}, "method": {"name": "r²SCAN", "program": "dft", "known_error": "These runs use the DFT code's usual PAW data, as the ground state did."}, "notes": ["The hyperfine field rests on the calculated magnetic order, leaves out its orbital and dipolar parts, which can be as large, and isn't given as a value. It has hardly been tested at this nucleus, and may be several times off.", "Spin–orbit coupling is left out, which can move the gradients at and beside Ir. In our tests it moved some heavy elements' by next to nothing, and Bi's in Bi₂Se₃ by over half.", "The gradients are those of the magnetic state, whose order, uneven filling of the orbitals or slight distortion can give a site a gradient or an asymmetry that the structure's symmetry forbids.", "The gradient at Ir depends on how its open d shell is filled, which spin–orbit coupling, left out here, can change. In our tests on four salts of Fe with nearly degenerate d orbitals, the splittings were mostly 1.6 to 3 times too large.", "Where the asymmetry is near 1, the signs and Vzz's axis say little.", "The remaining notes are on the crystal's structure and ground state.", "The magnetic orders were compared without spin–orbit coupling, which is strong on Ir, and can change which is lowest.", "r²SCAN+U can choose the wrong magnetic order, or give one to a crystal that really has none."], "caution": "The crystal's structure or ground state is in some doubt; see the notes after the results.", "structure": {"cell": {"a": 6.566, "b": 9.219, "c": 9.131, "beta": 91.58}, "sites": [["Ca", "1a", 0, 0, 0], ["Ca", "1a", 0, 0.3639, 0], ["Ca", "1b", 0, 0.5007, 0.5], ["Ca", "1b", 0, 0.8697, 0.5], ["Ca", "1c", 0.5, 0.1404, 0], ["Ca", "1c", 0.5, 0.5065, 0], ["Ca", "1d", 0.5, 0.6491, 0.5], ["Ca", "2e", 0.1367, 0.6835, 0.1814], ["Ca", "2e", 0.1442, 0.1811, 0.6783], ["Ca", "2e", 0.3618, 0.8247, 0.8124], ["Ca", "2e", 0.3661, 0.3218, 0.3223], ["Ni", "1d", 0.5, 0.0065, 0.5], ["Ir", "2e", 0.25, 0.5035, 0.7498], ["Ir", "2e", 0.2516, 0.0048, 0.2524], ["O", "2e", 0.0478, 0.9396, 0.76], ["O", "2e", 0.0465, 0.4349, 0.2587], ["O", "2e", 0.1749, 0.6787, 0.6301], ["O", "2e", 0.1845, 0.1778, 0.1272], ["O", "2e", 0.1918, 0.6128, 0.9346], ["O", "2e", 0.2072, 0.1145, 0.4372], ["O", "2e", 0.3069, 0.3942, 0.5656], ["O", "2e", 0.3083, 0.8915, 0.0684], ["O", "2e", 0.3262, 0.3255, 0.8683], ["O", "2e", 0.3266, 0.8405, 0.3832], ["O", "2e", 0.4519, 0.0629, 0.7208], ["O", "2e", 0.4534, 0.5754, 0.2421]], "relaxed_in": "r²SCAN+U (U = 2.4 eV on Ni)", "starting_structure": "a calculated one from the Materials Project"}, "values": {"sites": {"Ir1": {"isomer_shift_mm_per_s": -0.74, "quadrupole_splitting_mm_per_s": -4.31, "Vzz_1e21_V_per_m2": -25.2, "asymmetry": 0.83, "Vzz_axis": "at 67° to its shortest bond (to O)", "contact_hyperfine_field_T": null}, "Ir2": {"isomer_shift_mm_per_s": -0.73, "quadrupole_splitting_mm_per_s": -4.14, "Vzz_1e21_V_per_m2": -26.8, "asymmetry": 0.13, "Vzz_axis": "at 73° to its shortest bond (to O)", "contact_hyperfine_field_T": null}}, "mean_isomer_shift_mm_per_s": -0.74}, "ground_state": {"method": "r²SCAN+U", "program": "dft", "energy_above_hull_meV_per_atom": 41, "magnetic_order": "ferrimagnetic", "kind_of_order_is_decided_in_this_method": false}, "notes_on_the_results": {"notes": ["The parameters are for atoms at rest. Velocities are for the γ ray of 73 keV. They are calculated without the U, on the structure and in the magnetic order that r²SCAN+U gave. The splitting has the sign of eQVzz, for the ground level's tabulated quadrupole moment Q of +751 mb (Stone, IAEA, INDC(NDS)-0833, 2021). A site's number counts its element's sites in the structure's order.", "At Ir1 the calculation gives a contact hyperfine field of −30.5 T, counted as positive along the crystal's net spin moment.", "At Ir2 the calculation gives a contact hyperfine field of −25.5 T, counted as positive along the crystal's net spin moment.", "By Löwdin's projections in the DFT code, Ir1's d orbitals hold 7.07 electrons, and dxy + dx²−y² − (dxz + dyz)/2 − dz² is −0.41, with z along the axis of Vzz; Ir2's d orbitals hold 7.07 electrons, and dxy + dx²−y² − (dxz + dyz)/2 − dz² is −0.38, with z along the axis of Vzz. These counts move charge from anions to cations, so they compare only between sites with like neighbours, and to about 0.03 electron. A positive imbalance makes Vzz more positive, but uneven p orbitals, which aren't counted, often outweigh it.", "The isomer shift is against Ir metal, from the density at the nucleus by a straight line that is fitted to the measured shifts of 7 sites. So few sites make the known error itself unsure, and five of them are complex ions, which we calculated in salts of our own choice.", "The remaining notes are on the crystal's structure and ground state.", "The magnetic order is undecided, since the lowest states are too close to rank with confidence.", "The electrons with a U may settle in several states, and this is the lowest that a search found in this cell.", "The crystal comes out as a metal with its U, which suits insulators: a U favours moments, and an order of charges or orbitals that would open a gap can be missed.", "We don't give the band gap with spin–orbit coupling, which is in doubt."]}, "run_times": {"this_property": ["r²SCAN single point with electric field gradients (44 atoms, 200 k-points, spin-polarised): 5.8 min on 16 vCPUs (Intel Xeon).", "r²SCAN single point with electric field gradients on a coarser k-mesh as a check (44 atoms, 112 k-points, spin-polarised): 12 min on 16 vCPUs (Intel Xeon).", "r²SCAN single point, 3 runs (44 atoms, spin-polarised): from 65 s (16 k-points) to 7.0 min (160 k-points) on 16 vCPUs (AMD EPYC), summing to 15 min.", "Together these used 8.8 vCPU-hours."]}}